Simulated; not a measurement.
{"formula": "Zr2NbMoC4", "space_group": "R3m", "property": "relaxed structure and formation energy", "method": {"name": "r²SCAN", "program": "dft", "known_error": "On alloys and other crystals with few anions or none in our tests, it missed measured formation enthalpies by 0.05 eV per atom and volumes by 1.5% on average. Its competing phases and elements may have used any of our builds. Put on one zero, their energies agreed within 0.13 meV per atom in nine of ten, but about one magnetic run in fifty ended in another state."}, "notes": ["A learned potential took the relaxation's first steps, and DFT finished it. No distortion of lower symmetry was looked for, except any that an order of spins or orbitals brings, so the crystal may be unstable against one.", "The hull is built from a list of measured and predicted phases of these elements, in the same method. Most of those were relaxed by a learned potential and then loosely by DFT, which in a few left the potential's cell as it was.", "In our tests the cohesive energies of 22 transition metals missed by 0.4 eV per atom on average, and a compound carries its elements' errors in proportion.", "The states at the Fermi level are averaged over about 0.1 eV.", "A label such as Zr1 counts that element's sites, in the structure's order.", "Our list of phases has no other structure of this formula, so none was compared.", "The relaxed crystal is itself among the listed phases, one from the Materials Project."], "values": {"formation_energy_eV_per_atom": -0.626, "energy_above_hull_meV_per_atom": 91, "cohesive_energy_eV_per_atom": 7.36, "band_gap_eV": 0.0, "states_at_fermi_level_per_eV_per_atom": 0.28, "unenhanced_sommerfeld_coefficient_mJ_per_K2_per_mol_of_atoms": 0.66, "density_g_per_cm3": 7.35, "volume_Å3_per_atom": 11.84, "magnetic_order": "none", "dimensions_of_bonding": 3, "is_polar": true, "nearest_neighbours_Å": {"Mo–C": 2.21, "Nb–C": 2.24, "Zr–C": 2.32}, "neighbours": {"Zr1": "6 C at 2.32 Å, 3 Mo at 3.20 Å and 9 Zr (6 at 3.23 and 3 at 3.32 Å) [ZrC₆ octahedron]", "Zr2": "6 C (3 at 2.32 and 3 at 2.33 Å), 9 Zr (6 at 3.23 and 3 at 3.32 Å) and 3 Nb at 3.28 Å [ZrC₆ octahedron]", "Nb": "6 C (3 at 2.24 and 3 at 2.27 Å), 3 Mo at 3.06 Å, 6 Nb at 3.23 Å and 3 Zr at 3.28 Å [NbC₆ octahedron]", "Mo": "6 C (3 at 2.21 and 3 at 2.23 Å), 3 Nb at 3.06 Å, 3 Zr at 3.20 Å and 6 Mo at 3.23 Å [MoC₆ octahedron, angles 87 to 94°]", "C1": "3 Mo at 2.21 Å and 3 Nb at 2.24 Å", "C2": "3 Mo at 2.23 Å and 3 Zr at 2.32 Å", "C3": "6 Zr at 2.32 Å", "C4": "3 Nb at 2.27 Å and 3 Zr at 2.33 Å"}, "lowest_mixture_of_other_formulas": [{"formula": "ZrMoC2", "space_group": "P6_3/mmc", "share_of_atoms": 0.5, "formation_energy_eV_per_atom": -0.589, "structure_is_from": "our own calculations"}, {"formula": "ZrNbC2", "space_group": "R-3m", "share_of_atoms": 0.5, "formation_energy_eV_per_atom": -0.845, "structure_is_from": "the Materials Project"}], "energy_above_that_mixture_meV_per_atom": 91}, "structure": {"cell": {"a": 3.233, "c": 31.389}, "sites": [["Zr", "3a", 0, 0, 0], ["Zr", "3a", 0, 0, 0.2457], ["Nb", "3a", 0, 0, 0.4932], ["Mo", "3a", 0, 0, 0.7493], ["C", "3a", 0, 0, 0.1206], ["C", "3a", 0, 0, 0.3772], ["C", "3a", 0, 0, 0.6227], ["C", "3a", 0, 0, 0.8678]], "relaxed_in": "r²SCAN", "before_relaxation": {"source": "a calculated one from the Materials Project", "space_group": "R3m", "cell": {"a": 3.243, "c": 31.522}, "sites": [["Zr", "3a", 0, 0, 0], ["Zr", "3a", 0, 0, 0.2456], ["Nb", "3a", 0, 0, 0.4933], ["Mo", "3a", 0, 0, 0.7492], ["C", "3a", 0, 0, 0.1204], ["C", "3a", 0, 0, 0.3775], ["C", "3a", 0, 0, 0.6228], ["C", "3a", 0, 0, 0.8678]]}}, "notes_on_the_results": {"notes": ["Through its 6 C, Zr1 shares edges with 9 Zr and 3 Mo, and corners with 3 Zr (Zr–C–Zr 180°) and 3 Mo. Through its 6 C, Zr2 shares edges with 9 Zr and 3 Nb, and corners with 3 Zr (Zr–C–Zr 180°) and 3 Nb. Through its 6 C, Nb shares edges with 3 Zr, 6 Nb and 3 Mo, and corners with 3 Zr and 3 Mo. Through its 6 C, Mo shares edges with 3 Zr, 3 Nb and 6 Mo, and corners with 3 Zr and 3 Nb.", "The formation energy is relative to ω-Zr (lower in r²SCAN than its usual form), bcc Nb, bcc Mo and graphite.", "No lower state came from starting with parallel or opposed spins."]}, "run_times": {"relaxation_and_ground_state": ["The learned potential PET-MAD, first guess at the structure, which DFT may not use (8 atoms): 11 s on 4 vCPUs (AMD EPYC).", "r²SCAN single point, 7 runs (8 atoms): from 6 s (98 k-points, spin-polarised) to 13 s (512 k-points, light settings) on 4 vCPUs, summing to 65 s.", "r²SCAN single point, 3 runs (16 atoms, spin-polarised, light settings): from 14 s (256 k-points) to 15 s (216 k-points) on 16 vCPUs (AMD EPYC), summing to 44 s.", "r²SCAN relaxation (8 atoms, 432 k-points, 6 steps): 22 s on 4 vCPUs (Intel Xeon).", "r²SCAN relaxation (8 atoms, 1,024 k-points, 5 steps): 13 s on 16 vCPUs (AMD EPYC).", "r²SCAN single point with band energies (8 atoms, 432 k-points, bands at 208 k-points): 35 s on 4 vCPUs (Intel Xeon).", "Together these used 24 vCPU-minutes."]}}